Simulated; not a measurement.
{"formula": "Mg14HfSn", "space_group": "Amm2", "property": "Mössbauer parameters", "of": {"nucleus": "119Sn"}, "method": {"name": "r²SCAN", "program": "dft", "known_error": "In our tests its isomer shifts missed 27 measured ones by 0.12 mm/s on average, and its splittings were typically a quarter off, and too large for tin(II)."}, "notes": ["The parameters are for atoms at rest. Velocities are for the γ ray of 23.87 keV. The splitting has the sign of eQVzz, for the excited level's tabulated quadrupole moment Q of −132 mb (Stone, IAEA, INDC(NDS)-0833, 2021).", "The isomer shift is against CaSnO₃ or SnO₂, from the density at the nucleus by a straight line that is fitted to the measured shifts of 27 sites. How well it ranks similar crystals hasn't been tested.", "Spin–orbit coupling is left out, which can move the gradients at and beside Hf and Sn. In our tests it moved some heavy elements' by next to nothing, and Bi's in Bi₂Se₃ by over half."], "caution": "The crystal's structure or ground state is in some doubt; see the notes after the results.", "values": {"sites": {"Sn": {"isomer_shift_mm_per_s": 2.02, "quadrupole_splitting_mm_per_s": 1.44, "Vzz_1e21_V_per_m2": -17.0, "asymmetry": 0.36, "Vzz_axis": "along b (towards a neighbouring Hf)"}}}, "structure": {"cell": {"a": 10.329, "b": 6.205, "c": 11.106}, "sites": [["Mg", "2a", 0, 0, 0], ["Mg", "2a", 0, 0, 0.4998], ["Mg", "4c", 0.251, 0, 0.1628], ["Mg", "4c", 0.2501, 0, 0.6605], ["Mg", "4d", 0, 0.2506, 0.7498], ["Mg", "4e", 0.5, 0.2481, 0.7504], ["Mg", "8f", 0.25, 0.2451, 0.4129], ["Hf", "2b", 0.5, 0, 0.5016], ["Sn", "2b", 0.5, 0, 0.9987]], "relaxed_in": "r²SCAN", "starting_structure": "a calculated one from the Alexandria database"}, "ground_state": {"method": "r²SCAN", "program": "dft", "energy_above_hull_meV_per_atom": 62, "magnetic_order": "none"}, "notes_on_the_results": {"notes": ["By Löwdin's projections, Sn's valence shell holds 1.69 s and 3.90 p electrons, of which the p orbital along the axis of Vzz holds 1.33 electrons, and the two across it 1.29 each on average. These counts move charge from anions to cations, so they compare only between sites with like neighbours, and to about 0.03 electron. In our tests an imbalance of under 0.2 electron followed the gradient poorly. In a few test crystals an s electron was worth about +3.6 mm/s of shift, and a p electron −0.4.", "The remaining notes are on the crystal's structure and ground state.", "Learned potentials relaxed some other structures of this formula and put them higher, and DFT didn't calculate them, so one may still be lower."]}, "run_times": {"this_property": ["r²SCAN single point with electric field gradients, 2 runs (16 atoms): 11 s (256 k-points) and 28 s (600 k-points) on 16 vCPUs (AMD EPYC).", "r²SCAN single point (16 atoms, 648 k-points): 70 s on 16 vCPUs (Intel Xeon).", "Together these used 29 vCPU-minutes."]}}